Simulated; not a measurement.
{"material": "amorphous La₅₂Al₂₁Lu₁₆Sc₁₁ oxide", "family": "amorphous high-κ oxides", "design": {"base": "La", "second": "Sc", "second_percent": 11, "third": "Lu", "third_percent": 16, "fourth": "Al", "fourth_percent": 21, "nitrogen": 0}, "nominal_atomic_percent": {"Al": 8.4, "La": 20.8, "Lu": 6.4, "O": 60.0, "Sc": 4.4}, "method": "One cell of this glass, which learned potentials quenched from the melt and DFT then relaxed. One cell's values scatter about the glass's. Springs kept the hot anions from pairing. So fast a quench leaves more disorder than a real glass has, and the composition may really crystallise or unmix. VASP then calculated the cells in r²SCAN+rVV10 at one k-point, without spin. A cell counts as relaxed if no force is over 0.15 eV/Å. A learned potential proposes how the ions follow a strain or a field, and directions in which it slides are pinned. That can leave one cell's modulus a fifth too high. The moduli are Voigt's averages, an upper bound. Neighbours are counted within 1.32 times the cation's usual distance to its three nearest anions, and their means are over the cations. The mean bond length averages each kind of bond's median. The formation energy is from the elements' crystals and molecules, whose runs had their own cutoff and k-meshes, with no correction. The electrons' responses are plain r²SCAN's. The spectrum is of independent electrons on a finer mesh, with the empty bands raised by HSE06's shift. Tauc's line is fitted where α is 30,000 to 200,000 per cm, and no gap is given where it ends well below the cells' lowest transitions. The index is at 633 nm, from ε∞ in a finite field, with that spectrum's dispersion.", "check_against_measurements": {"summary": "Against measurements on dense films and bulk glasses of oxides and oxynitrides, this method's mean error, and its root-mean-square error in a change, were: density 1% low and 5% (45 cases); Young's modulus 18% low and 21% (29 cases); index 1% high and 3% (34 cases); dielectric constant κ 3% low and 37% (76 cases); Tauc gap 13% low and 23% (31 cases, and 1 with no value). Over amorphous materials of all sorts, they were 1% high and 2% for 50 bond lengths, and 1% high and 13% for 53 coordination numbers. No formation energy or thermal conductivity was compared.", "properties": {"density": {"bar": "met", "least_change_taken_as_resolved": "12%"}, "Young's modulus": {"bar": "missed, with an error in a change of 21% (23% among films), against a bar of 11% and 64% for predicting no change", "least_change_taken_as_resolved": "26%"}, "refractive index": {"bar": "missed, with an error in a change of 4.1% among films, against a bar of 3.5% and 19% for predicting no change", "least_change_taken_as_resolved": "7%"}, "dielectric constant κ": {"bar": "missed, with an error in a change of 37% (45% among films), against a bar of 15% and 90% for predicting no change", "least_change_taken_as_resolved": "57%"}, "Tauc gap": {"bar": "missed, with an error in a change of 23%, against a bar of 9% and 39% for predicting no change", "least_change_taken_as_resolved": "26%"}, "mean bond length": {"bar": "missed, with an error in a change of 2.7% among films, against a bar of 2% and 22% for predicting no change", "least_change_taken_as_resolved": "4%"}, "mean coordination number": {"bar": "missed, with an error in a change of 13% (15% among films), against a bar of 10% and 69% for predicting no change", "least_change_taken_as_resolved": "17%"}}}, "known_limit": "In the comparison with measurements, five of nine films with much La or Zr had a calculated κ of 1.6 to 1.8 times the measured one, though two of LaLuO₃ had a third too little. So a rise in κ that comes from adding either may not be real.", "atoms_in_the_cell": {"Al": 8, "La": 21, "Lu": 6, "O": 60, "Sc": 5}, "density_g_per_cm3": 5.886, "youngs_modulus_gpa": 89.028, "mean_coordination": 5.825, "mean_bond_length_angstrom": 2.285, "formation_energy_ev_per_atom": -3.631, "static_dielectric_constant": 20.452, "refractive_index": 1.985, "tauc_gap_ev": 5.374, "bulk_modulus_gpa": 88.355, "shear_modulus_gpa": 33.417, "electronic_dielectric_constant": 3.831, "hse06_gap_between_levels_at_gamma_ev": 4.74, "failures": [], "structure_from_the_learned_potential": {"cubic_cell_side_angstrom": 11.486, "positions_angstrom": {"Al": [[7.593, 10.168, 6.764], [3.156, 3.882, 8.521], [2.317, 7.264, 0.595], [7.161, 7.021, 0.025], [2.896, 5.289, 3.424], [9.22, 8.692, 4.908], [1.48, 5.519, 9.694], [4.585, 6.879, 9.873]], "La": [[1.906, 1.454, 10.222], [1.461, 3.805, 5.811], [4.9, 1.143, 7.578], [10.084, 0.635, 0.713], [7.65, 7.242, 8.177], [5.334, 3.364, 4.785], [10.323, 0.615, 4.766], [4.842, 9.613, 1.222], [11.177, 6.611, 7.416], [8.56, 8.878, 1.824], [7.291, 0.294, 3.348], [3.636, 6.672, 6.719], [0.998, 3.913, 0.993], [11.137, 6.35, 3.491], [7.27, 10.817, 10.353], [8.342, 3.665, 2.226], [6.536, 6.914, 4.286], [9.574, 3.768, 9.699], [10.514, 10.321, 8.514], [4.573, 10.187, 4.883], [2.226, 1.011, 3.224]], "Lu": [[4.86, 5.42, 1.285], [2.527, 9.288, 8.717], [2.01, 0.533, 6.503], [6.44, 2.624, 10.414], [8.883, 4.146, 5.98], [4.708, 1.753, 1.36]], "O": [[2.292, 10.562, 4.764], [2.246, 2.262, 7.934], [3.457, 10.771, 7.525], [9.136, 5.595, 7.613], [6.792, 8.755, 0.144], [8.356, 2.714, 0.006], [1.893, 7.155, 10.264], [6.726, 6.31, 1.587], [4.101, 5.476, 8.931], [9.104, 10.175, 3.956], [7.294, 4.133, 9.256], [9.415, 0.026, 10.056], [2.559, 8.953, 1.204], [4.309, 8.18, 8.761], [7.745, 8.615, 5.905], [1.229, 10.829, 9.509], [4.662, 5.362, 3.476], [6.404, 11.264, 6.077], [0.868, 1.72, 5.071], [9.019, 11.213, 6.772], [0.537, 7.178, 1.136], [10.523, 9.364, 0.588], [8.906, 6.941, 0.011], [2.604, 1.952, 0.991], [10.609, 4.482, 2.158], [9.546, 2.759, 7.649], [2.237, 4.016, 10.221], [5.35, 0.565, 11.286], [10.83, 4.903, 5.453], [6.898, 1.107, 8.817], [5.345, 3.591, 0.5], [10.561, 8.289, 5.948], [9.235, 1.563, 2.689], [0.26, 10.823, 6.488], [7.583, 9.566, 8.403], [1.968, 6.004, 4.714], [6.326, 6.571, 10.055], [8.589, 2.037, 5.228], [1.623, 5.182, 7.945], [11.446, 2.344, 11.072], [4.156, 7.101, 0.1], [6.137, 6.064, 6.781], [4.652, 2.931, 9.06], [4.414, 11.464, 2.655], [6.219, 2.298, 2.876], [0.418, 11.389, 2.249], [0.319, 8.627, 3.604], [8.974, 7.399, 3.726], [11.271, 5.472, 10.183], [2.43, 3.583, 3.476], [1.697, 8.219, 7.089], [10.348, 8.048, 9.083], [7.952, 11.049, 1.246], [3.848, 4.168, 6.708], [4.59, 7.969, 5.132], [2.649, 5.759, 1.716], [6.21, 9.283, 3.065], [3.858, 1.356, 5.396], [7.513, 4.69, 4.35], [6.536, 2.977, 6.731]], "Sc": [[0.653, 9.385, 1.825], [5.81, 4.44, 7.987], [10.748, 7.408, 10.991], [0.918, 9.213, 5.452], [8.096, 1.532, 7.16]]}}, "structure_relaxed_by_dft": {"cubic_cell_side_angstrom": 11.483, "positions_angstrom": {"Al": [[7.591, 10.165, 6.761], [3.154, 3.908, 8.525], [2.309, 7.287, 0.581], [7.155, 7.006, 0.014], [2.894, 5.312, 3.434], [9.213, 8.669, 4.894], [1.475, 5.533, 9.701], [4.591, 6.88, 9.871]], "La": [[1.922, 1.5, 10.232], [1.484, 3.784, 5.814], [4.874, 1.166, 7.56], [10.072, 0.647, 0.731], [7.641, 7.241, 8.183], [5.36, 3.369, 4.787], [10.309, 0.616, 4.74], [4.852, 9.591, 1.263], [11.187, 6.596, 7.428], [8.547, 8.864, 1.807], [7.264, 0.273, 3.368], [3.647, 6.657, 6.702], [1.035, 3.901, 1.049], [11.145, 6.34, 3.515], [7.26, 10.812, 10.36], [8.326, 3.657, 2.247], [6.533, 6.917, 4.278], [9.611, 3.737, 9.723], [10.479, 10.341, 8.487], [4.543, 10.175, 4.942], [2.23, 1.003, 3.301]], "Lu": [[4.861, 5.414, 1.285], [2.547, 9.262, 8.705], [1.927, 0.471, 6.627], [6.446, 2.626, 10.402], [8.895, 4.151, 5.992], [4.704, 1.728, 1.368]], "O": [[2.274, 10.548, 4.793], [2.249, 2.289, 7.962], [3.523, 10.705, 7.452], [9.132, 5.625, 7.598], [6.761, 8.736, 0.119], [8.365, 2.712, 0.018], [1.89, 7.178, 10.245], [6.737, 6.314, 1.59], [4.103, 5.488, 8.921], [9.116, 10.152, 3.945], [7.323, 4.122, 9.227], [9.405, 0.054, 10.057], [2.55, 8.995, 1.134], [4.355, 8.184, 8.753], [7.749, 8.613, 5.905], [1.266, 10.97, 9.236], [4.659, 5.354, 3.49], [6.397, 11.254, 6.07], [0.848, 1.699, 5.136], [9.002, 11.222, 6.755], [0.542, 7.196, 1.113], [10.518, 9.389, 0.574], [8.894, 6.963, 11.444], [2.59, 1.944, 1.034], [10.617, 4.47, 2.17], [9.568, 2.745, 7.664], [2.249, 4.048, 10.25], [5.306, 0.523, 11.269], [10.853, 4.889, 5.468], [6.879, 1.093, 8.815], [5.366, 3.577, 0.516], [10.566, 8.217, 5.896], [9.205, 1.551, 2.697], [0.181, 10.767, 6.419], [7.626, 9.563, 8.405], [1.972, 6.017, 4.734], [6.316, 6.52, 10.059], [8.56, 2.043, 5.235], [1.643, 5.161, 7.957], [11.459, 2.36, 11.08], [4.139, 7.101, 0.093], [6.14, 6.059, 6.766], [4.647, 2.956, 9.071], [4.436, 11.452, 2.696], [6.221, 2.288, 2.893], [0.408, 11.401, 2.3], [0.34, 8.604, 3.572], [8.97, 7.385, 3.7], [11.249, 5.502, 10.124], [2.399, 3.609, 3.468], [1.718, 8.212, 7.073], [10.403, 8.092, 9.067], [7.909, 11.038, 1.245], [3.856, 4.166, 6.712], [4.574, 7.958, 5.116], [2.638, 5.802, 1.736], [6.242, 9.24, 3.076], [3.807, 1.382, 5.418], [7.516, 4.681, 4.348], [6.518, 2.966, 6.749]], "Sc": [[0.649, 9.402, 1.815], [5.815, 4.451, 7.992], [10.744, 7.432, 10.974], [0.912, 9.174, 5.424], [8.089, 1.542, 7.169]]}}, "run_times": ["melt and quench on the learned potential PET-MAD-S 1.6 (with VASP's single points, to correct its pressure), 6 runs (100 atoms): 6,988 to 11,383 s each on 4 vCPUs (AMD EPYC).", "r²SCAN+rVV10 relaxation in VASP, 6 runs (100 atoms): 1,806 to 10,450 s each on 16 vCPUs (AMD EPYC).", "r²SCAN response to a field in VASP, 4 runs (100 atoms): 2,657 to 5,786 s each on 16 vCPUs (AMD EPYC, Intel Xeon).", "r²SCAN+rVV10 force constants in VASP, 4 runs (100 atoms): 1,900 to 2,926 s each on 16 vCPUs (AMD EPYC).", "r²SCAN+rVV10 elastic constants in VASP, 6 runs (100 atoms): 2,870 to 4,440 s each on 16 vCPUs (AMD EPYC, Intel Xeon).", "HSE06 levels in VASP, 4 runs (100 atoms): 485 to 2,224 s each on 16 vCPUs (AMD EPYC, Intel Xeon).", "r²SCAN optical spectrum in VASP, 4 runs (100 atoms): 1,687 to 4,332 s each on 16 vCPUs (AMD EPYC)."]}